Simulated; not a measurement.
{"formula": "Fe2RhO6", "space_group": "P4_2/mnm", "property": "band gap", "method": {"name": "HSE06, without phonons or spin–orbit coupling", "program": "dft", "known_error": "In our tests HSE06 and r²SCAN disagreed on which magnets are half-metals, as on Co₂MnSi and Co₂FeSi, and we have no test of one spin's gap against measurement."}, "notes": ["HSE06 exaggerates a metal's splitting of the spins, and can make a half-metal of one that really has no such gap, or no moments.", "The calculation keeps the crystal's symmetry, so it could miss a gap that needs orbitals or charges to order, or atoms to pair.", "Spin–orbit coupling, which is left out, can open a gap in a partly filled 4d or 5d shell.", "An atomic sphere holds only a third to three quarters of a 4d or 5d ion's spin.", "The remaining notes are on the crystal's structure and ground state.", "r²SCAN+U can choose the wrong magnetic order, or give one to a crystal that really has none."], "caution": "The crystal's structure or ground state is in some doubt; see the notes after the results.", "values": {"band_gap_eV": 0.0, "gap_of_one_spin_eV": 2.2, "sizes_of_the_largest_moments_within_atomic_spheres_μB": {"Fe": 3.73, "Rh": 0.78}}, "structure": {"cell": {"a": 4.478, "c": 9.114}, "sites": [["Fe", "4e", 0, 0, 0.3342], ["Rh", "2a", 0, 0, 0], ["O", "4f", 0.2998, 0.2998, 0], ["O", "8j", 0.3041, 0.3041, 0.3328]], "relaxed_in": "r²SCAN+U (U = 2.5 eV on Fe)", "starting_structure": "a calculated one from the Alexandria database"}, "ground_state": {"method": "r²SCAN+U", "program": "dft", "energy_above_hull_meV_per_atom": 108, "band_gap_eV": 0.0, "magnetic_order": "ferrimagnetic"}, "notes_on_the_results": {"notes": ["The valence and conduction bands overlap, by at least 0.28 eV.", "It is a half-metal in HSE06: the minority spin has a gap of 2.20 eV, with the Fermi level about 0.8 eV above the gap's lower edge.", "In r²SCAN+U it is a half-metal too.", "The remaining notes are on the crystal's structure and ground state.", "The crystal comes out as a metal with its U, which suits insulators: a U favours moments, and an order of charges or orbitals that would open a gap can be missed.", "The ground state leaves out spin–orbit coupling, which is strong on Rh, and can change or remove the moments, and with them the order and any gap."]}, "run_times": {"this_property": ["HSE06 single point with band energies, 2 runs (18 atoms, 72 k-points, bands at 11 k-points, spin-polarised): 73 to 74 s each on 16 vCPUs (AMD EPYC).", "PBEsol+U single point, 5 runs (18 atoms, 16 k-points, spin-polarised): 8 to 11 s each on 4 vCPUs (AMD EPYC), summing to 49 s.", "PBEsol+U search for the lowest filling of the orbitals (18 atoms, 16 k-points, spin-polarised, light settings): 15 s on 4 vCPUs (AMD EPYC).", "Together these used 43 vCPU-minutes."]}}